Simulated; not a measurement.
{"formula": "CrPd5Pt2", "space_group": "Pbam", "property": "Bader charges", "method": {"name": "r²SCAN, with Bader's analysis of the density", "program": "our DFT code", "known_error": "In our tests on over 100 crystals, our DFT code's and VASP's mean charges of an element differed by 0.01 e in the median, and by about 0.3 e at most, in perchlorates, where our DFT code's match a calculation with all the electrons."}, "notes": ["A Bader charge is not an oxidation state: in a salt it's usually smaller, and in an alloy it also counts how the atoms share the space.", "Our own script averages the atoms' charges, and gives any maximum of the density on a bond between two like atoms of a non-metal or metalloid to those atoms.", "Electrons between the atoms, as in an electride, count as an atom's unless the density has a maximum there.", "The values leave out spin–orbit coupling.", "The remaining notes are on the crystal's structure and ground state.", "r²SCAN puts the magnetic metals Cr, Fe and Co too low in energy beside many of their compounds, so one that has been made can seem unstable, most of all where that element is among its competing phases.", "r²SCAN can give a metal moments that are too large, or that the real one lacks, and can choose the wrong order."], "values": {"mean_charges_e": {"Cr": 1.13, "Pd": -0.05, "Pt": -0.43}, "mean_basin_volumes_Å3": {"Cr": 10.0, "Pd": 14.7, "Pt": 17.5}}, "structure": {"cell": {"a": 5.511, "b": 11.001, "c": 3.916}, "sites": [["Cr", "2a", 0, 0, 0], ["Pd", "2c", 0, 0.5, 0], ["Pd", "4g", 0.0018, 0.2459, 0], ["Pd", "4h", 0.2498, 0.8747, 0.5], ["Pt", "4h", 0.2461, 0.121, 0.5]], "relaxed_in": "r²SCAN", "starting_structure": "a calculated one from the Alexandria database"}, "ground_state": {"method": "r²SCAN", "program": "our DFT code", "energy_above_hull_meV_per_atom": 19, "magnetic_order": "antiferromagnetic"}, "run_times": {"this_property": ["Our DFT code, r²SCAN single point with Bader charges (32 atoms, 224 k-points, spin-polarised): 2.8 min on 16 vCPUs (Intel Xeon)."]}}